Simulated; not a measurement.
{"formula": "Rb4CdNp3O12", "space_group": "Im-3m", "property": "Bader charges", "method": {"name": "r²SCAN+U (U = 1 eV on Np), with Bader's analysis of the density", "program": "our DFT code", "known_error": "In our tests on over 100 crystals, our DFT code's and VASP's mean charges of an element differed by 0.01 e in the median, and by about 0.3 e at most, in perchlorates, where our DFT code's match a calculation with all the electrons."}, "notes": ["Sites are numbered by element in the order of the structure's list, and are given only where an element's atoms differ by 0.05 e or more.", "A Bader charge is not an oxidation state: in a salt it's usually smaller, and in an alloy it also counts how the atoms share the space.", "Our own script averages the atoms' charges, and gives any maximum of the density on a bond between two like atoms of a non-metal or metalloid to those atoms.", "The values leave out spin–orbit coupling.", "The remaining notes are on the crystal's structure and ground state.", "The ground state's moments on neptunium are the spins alone, without the orbital moments that spin–orbit coupling brings. The real moments on neptunium, and their order, may be quite different, or they may vanish.", "With spin–orbit coupling a gap in r²SCAN+U is usually too narrow, so it needn't be nearer the real one than the gap without.", "r²SCAN+U can choose the wrong magnetic order, or give one to a crystal that really has none."], "caution": "The crystal's structure or ground state is in some doubt; see the notes after the results.", "structure": {"cell": {"a": 8.585}, "sites": [["Rb", "8c", 0.25, 0.25, 0.25], ["Cd", "2a", 0, 0, 0], ["Np", "6b", 0, 0.5, 0.5], ["O", "12d", 0.25, 0, 0.5], ["O", "12e", 0.2744, 0, 0]], "relaxed_in": "r²SCAN+U (U = 1 eV on Np)", "starting_structure": "a calculated one from the Alexandria database"}, "values": {"mean_charges_e": {"Rb": 0.85, "Cd": 1.39, "Np": 2.82, "O": -1.11}, "charges_of_unlike_sites_e": {"O1": -1.14, "O2": -1.07}, "mean_basin_volumes_Å3": {"Rb": 22.1, "Cd": 15.1, "Np": 13.9, "O": 14.3}}, "ground_state": {"method": "r²SCAN+U", "program": "our DFT code", "energy_above_hull_meV_per_atom": 0, "magnetic_order": "antiferromagnetic"}, "notes_on_the_results": {"notes": ["The remaining notes are on the crystal's structure and ground state.", "The ground state's band edges weren't searched for again with spin–orbit coupling, so its gap with that may be too wide."]}, "run_times": {"this_property": ["Our DFT code, r²SCAN+U single point with Bader charges (40 atoms, 54 k-points, spin-polarised): 47 s on 16 vCPUs (Intel Xeon)."]}}